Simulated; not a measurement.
{"formula": "BaSr2CaCl8", "space_group": "Pmmm", "property": "spin–orbit splittings at the band edges", "method": {"name": "r²SCAN with spin–orbit coupling", "program": "dft", "known_error": "In our tests on 11 semiconductors with no atom heavier than tellurium, r²SCAN's split-off energies were typically 5% under the measured ones (in Carrier and Wei, arXiv:cond-mat/0403409), while its gaps are usually too narrow, and its spin splittings have had only one test against measurement (Sakano et al., arXiv:1205.3005)."}, "notes": ["The bands, and so the gap, were made self-consistent with spin–orbit coupling, with no atom moved.", "The crystal has an inversion, which with time reversal keeps every level twofold, so no band's spins are split.", "Coordinates of k are in the reciprocal axes of the conventional cell.", "The remaining notes are on the crystal's structure and ground state.", "The gap of a halide in r²SCAN+rVV10 is typically 25 to 35% too narrow, by our tests."], "values": {"r²SCAN_gap_without_the_coupling_eV": 5.72, "r²SCAN_gap_with_the_coupling_eV": 5.72, "valence_top_at": "zone-boundary point k = (0.5, 0, 0)", "conduction_bottom_at": "zone-boundary point k = (0.5, 0, 0)", "valence_spin_splitting_meV": 0, "valence_spin_splitting_coefficient_α_eV_Å": 0, "conduction_spin_splitting_meV": 0, "conduction_spin_splitting_coefficient_α_eV_Å": 0}, "structure": {"cell": {"a": 4.969, "b": 6.973, "c": 9.771}, "sites": [["Ba", "1a", 0, 0, 0], ["Sr", "2t", 0.5, 0.5, 0.2593], ["Ca", "1c", 0, 0, 0.5], ["Cl", "2o", 0.5, 0.2627, 0], ["Cl", "2p", 0.5, 0.237, 0.5], ["Cl", "4u", 0, 0.2515, 0.2655]], "relaxed_in": "r²SCAN+rVV10", "starting_structure": "a calculated one from the Alexandria database"}, "ground_state": {"method": "r²SCAN+rVV10", "program": "dft", "energy_above_hull_meV_per_atom": 32, "magnetic_order": "none"}, "notes_on_the_results": {"notes": ["Without the coupling, neither edge is a threefold level that lies clear of the other bands, so no split-off energy is given.", "The remaining notes are on the crystal's structure and ground state.", "The crystal's relaxation began in space group P2/m with 12 atoms in the primitive cell, and ended within 0.03 Å of the higher symmetry of space group Pmmm."]}, "run_times": {"this_property": ["r²SCAN single point, 2 runs (12 atoms): 11 s (36 k-points) and 16 s (108 k-points) on 4 vCPUs (Intel Xeon).", "r²SCAN single point with band energies (12 atoms, 36 k-points, bands at 74 k-points): 10 s on 16 vCPUs (Intel Xeon).", "r²SCAN single point with band energies (12 atoms, 36 k-points, bands at 10 k-points): 13 s on 4 vCPUs (Intel Xeon).", "r²SCAN+SOC single point with band energies (12 atoms, 36 k-points, with a search for the band edges over many further k-points): 19 s on 16 vCPUs (Intel Xeon).", "Together these used 10 vCPU-minutes."]}}